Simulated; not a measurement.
{"formula": "CaMgB14", "space_group": "Imma", "property": "orbital make-up of the electronic states", "method": {"name": "r²SCAN, with Löwdin's projections of the states", "program": "our DFT code", "known_error": "In our tests on 61 crystals, our DFT code and VASP agreed within 0.05 eV on a centre and 1 point on a share nine times in ten, but another choice of orbitals often changes a share by 10 to 60% of itself, and typically moves a centre by 0.1 eV, or by 0.3 for an early metal's d and 0.7 for a metal's p."}, "notes": ["Our DFT code projects the states on free atoms' orbitals, made orthogonal by Löwdin's method, and our own script averages over energy, so counts and shares are approximate.", "A shell's centre is the mean energy of the middle 80% of its filled states, over all its element's atoms, and its marks are the means around their 10% and 90% points. Its count includes its share of the bonds, so a formally empty shell has one too.", "Energies are from the valence-band top, and states are counted down to −17 eV. A shell may have gaps between its marks, so its centre is a mean and needn't be a level. Weight in a distant band can pull a mark far out, and the centre too.", "The shares of the highest filled and the lowest empty state are means over any states that are degenerate with them. Those within 0.3 eV can differ, since a flatter band nearby can outweigh that state.", "The rest of the states lies in shells that aren't named, such as most elements' outer s, or in no orbital, as between the atoms. Most metals' empty p shells aren't projected on, so their neighbours' counts and shares take in part of that weight.", "The empty d shell of Ca is projected on for the shares, and not for the counts.", "The d shell of Ca is wide enough to take in part of the neighbours' states, so its weight in the filled states can be too high.", "The remaining notes are on the crystal's structure and ground state.", "The gap in r²SCAN is typically 20 to 30% too narrow, by our tests."], "structure": {"cell": {"a": 5.929, "b": 10.632, "c": 8.256}, "sites": [["Ca", "4e", 0, 0.25, 0.6395], ["Mg", "4c", 0.25, 0.25, 0.25], ["B", "8h", 0, 0.0829, 0.1716], ["B", "8h", 0, 0.1374, 0.3763], ["B", "8h", 0, 0.1654, 0.973], ["B", "16j", 0.158, 0.0599, 0.8392], ["B", "16j", 0.2482, 0.0772, 0.0455]], "relaxed_in": "r²SCAN", "starting_structure": "a calculated one from the Alexandria database"}, "values": {"filled_shells": {"B 2p": {"electrons_per_atom": 2.5, "centre_eV": -4.57, "lower_mark_eV": -10.6, "upper_mark_eV": -1.0}}, "shares_within_0.3_eV_of_the_valence_band_top_percent": {"B 2p": 91, "Ca 3d": 4, "the rest": 5}, "shares_within_0.3_eV_of_the_conduction_band_bottom_percent": {"B 2p": 56, "Ca 3d": 35, "the rest": 9}, "shares_of_the_highest_filled_state_percent": {"B 2p": 93, "Ca 3d": 5, "the rest": 3}, "shares_of_the_lowest_empty_state_percent": {"B 2p": 55, "Ca 3d": 36, "the rest": 9}}, "ground_state": {"method": "r²SCAN", "program": "our DFT code", "energy_above_hull_meV_per_atom": 22, "magnetic_order": "none"}, "run_times": {"this_property": ["Our DFT code, r²SCAN single point with density of states, 2 runs (32 atoms, 5×5×5 k-mesh, 12×12×12 k-mesh for the density of states): 39 to 44 s each on 16 vCPUs (AMD EPYC).", "Of these, the runs added for the analysis of the shells (methods run: r²SCAN) used 10 vCPU-minutes.", "Of these, the runs added for the analysis of the band edges (methods run: r²SCAN) used 12 vCPU-minutes.", "A calculation may also rest on runs that weren't added for it."]}}